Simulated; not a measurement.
{"formula": "Ti3Fe2Co", "space_group": "P-3m1", "property": "magnetic ground state among collinear orders", "method": {"name": "r²SCAN", "program": "dft", "known_error": "On metals of V to Ni other than oxides and halides in our tests, it told rightly whether a magnet has a net moment or is an antiferromagnet in 82 of 96, made strong magnets' net moments 14% too large on average, and gave moments to 13 of 22 that have no magnetic order. Its competing phases and elements may have used any of our builds. Put on one zero, their energies agreed within 0.13 meV per atom in nine of ten, but about one magnetic run in fifty ended in another state."}, "notes": ["The moments are spins alone, and a site's is that within a sphere whose radius is about 0.4 of its atom's shortest bond.", "A label such as Ti1 counts that element's sites, in the structure's order.", "The polarisation is averaged over about 0.1 eV.", "Moments that are too large can reverse the polarisation's sign, as they do in iron.", "r²SCAN puts the magnetic metals Cr, Fe and Co too low in energy beside many of their compounds, so one that has been made can seem unstable, most of all where that element is among its competing phases.", "In our tests r²SCAN made most magnetic metals' net moments too large, a few by over half. A weak moment can be several times too large, and even a large one may not be real."], "caution": "Some of these results are doubtful; see the notes after them.", "values": {"magnetic_order": "ferrimagnetic", "kind_of_order_is_decided_in_this_method": true, "net_moment_μB_per_formula_unit": 1.08, "magnetisation_T": 0.16, "site_moments_μB": {"Ti1": -0.55, "Ti2": -0.6, "Ti3": -0.54, "Fe1": 1.21, "Fe2": 1.39, "Fe3": 1.25, "Co": 1.29}, "spin_polarisation_at_fermi_level_percent": 62, "list_of_orders": [{"order": "the ground state's order (spins opposed in all of the Fe1–Ti1 pairs at 2.55 Å, all of the Co–Ti3 pairs at 2.58 Å and none of the Co–Fe3 pairs at 2.97 Å)", "energy_meV_per_magnetic_atom": 0}, {"order": "spins opposed in 1/3 of the Co–Fe3 pairs at 2.97 Å (no moment on Ti and 0.9 μB on Fe)", "energy_meV_per_magnetic_atom": 40}, {"order": "spins opposed in all of the Fe1–Ti1 pairs at 2.55 Å, 3/4 of the Co–Ti3 pairs at 2.58 Å and none of the Co–Fe3 pairs at 2.97 Å (0.2 μB on only half of the Ti and 0.4 to 0.9 μB on Fe)", "energy_meV_per_magnetic_atom": 66}]}, "structure": {"cell": {"a": 4.205, "c": 10.304}, "sites": [["Ti", "2c", 0, 0, 0.2478], ["Ti", "2d", "1/3", "2/3", 0.0818], ["Ti", "2d", "1/3", "2/3", 0.5837], ["Fe", "1a", 0, 0, 0], ["Fe", "1b", 0, 0, 0.5], ["Fe", "2d", "1/3", "2/3", 0.8326], ["Co", "2d", "1/3", "2/3", 0.3329]], "relaxed_in": "r²SCAN", "starting_structure": "a calculated one from the Alexandria database"}, "ground_state": {"method": "r²SCAN", "program": "dft", "energy_above_hull_meV_per_atom": 4}, "notes_on_the_results": {"notes": ["By their coarse meshes of k-points, the list's energies can be several meV off.", "This is the lowest state found from 63 collinear starts. The list's distances and energies, per Fe or Co atom, are from rougher runs with fewer k-points, on the structure relaxed from parallel spins. Some spins of a parallel start turned over by themselves, so there is no relaxed parallel state to compare with. The list leaves out the state without moments, which lies at +152."]}}